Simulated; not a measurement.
{"formula": "NaHF2", "space_group": "Pnnm", "property": "electric field gradients and quadrupole couplings", "method": {"name": "r²SCAN", "program": "dft", "known_error": "In our tests on 74 crystals, 83 quadrupole couplings of various elements lay typically 10% from the measured ones, and within 25% four times in five, though small ones can be far off."}, "notes": ["The gradients are for atoms at rest. Vzz is the tensor's principal value of largest size. A coupling is the size of eQVzz/h, for the isotope's tabulated quadrupole moment Q (Stone, IAEA, INDC(NDS)-0833, 2021).", "Our tests had no ²H.", "The remaining notes are on the crystal's structure and ground state.", "The gap of a halide in r²SCAN is typically 25 to 35% too narrow, by our tests."], "caution": "Some of these results are doubtful; see the notes after them.", "values": {"sites": {"Na": {"Vzz_1e21_V_per_m2": -0.184, "asymmetry": 0.95, "Vzz_axis": "along c", "isotope": "23Na", "quadrupole_coupling_size_MHz": 0.462, "highest_NQR_line_MHz": 0.263}, "H": {"Vzz_1e21_V_per_m2": 0.81, "asymmetry": 0.06, "isotope": "2H", "quadrupole_coupling_size_MHz": 0.056, "highest_NQR_line_MHz": 0.043}, "F": {"Vzz_1e21_V_per_m2": 10.1, "asymmetry": 0.05}}}, "structure": {"cell": {"a": 4.689, "b": 5.495, "c": 3.378}, "sites": [["Na", "2a", 0, 0, 0], ["H", "2c", 0, 0.5, 0], ["F", "4g", 0.1989, 0.3819, 0]], "relaxed_in": "r²SCAN", "starting_structure": "a calculated one from the Materials Cloud three-dimensional crystals database, as copied in the data set Massive Atomic Diversity"}, "ground_state": {"method": "r²SCAN", "program": "dft", "energy_above_hull_meV_per_atom": 0, "magnetic_order": "none"}, "notes_on_the_results": {"notes": ["Where the asymmetry is near 1, Vzz's sign and axis say little."]}, "run_times": {"this_property": ["r²SCAN single point with electric field gradients (8 atoms, 420 k-points): 5 s on 4 vCPUs (AMD EPYC)."]}}